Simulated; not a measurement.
{"formula": "HfFeSn", "space_group": "P-62m", "property": "electric field gradients and quadrupole couplings", "method": {"name": "r²SCAN", "program": "dft", "known_error": "In our tests on 74 crystals, none a known magnet or with a U, 83 quadrupole couplings lay typically 10% from the measured ones, but small ones can be far off, and in four salts with nearly degenerate d orbitals Fe's Mössbauer splittings were mostly 1.6 to 3 times too large."}, "notes": ["The gradients are for atoms at rest. Vzz is the tensor's principal value of largest size. A coupling is the size of eQVzz/h, for the isotope's tabulated quadrupole moment Q (Stone, IAEA, INDC(NDS)-0833, 2021). A site's number counts its element's sites in the structure's order.", "Spin–orbit coupling is left out, which can move the gradients at and beside Hf and Sn. In our tests it moved some heavy elements' by next to nothing, and Bi's in Bi₂Se₃ by over half.", "The remaining notes are on the crystal's structure and ground state.", "r²SCAN puts the magnetic metals Cr, Fe and Co too low in energy beside many of their compounds, so one that has been made can seem unstable, most of all where that element is among its competing phases.", "r²SCAN can give a metal moments that are too large, or that the real one lacks, and can choose the wrong order."], "caution": "Some of these results are doubtful; see the notes after them.", "values": {"sites": {"Hf": {"Vzz_1e21_V_per_m2": 6.06, "asymmetry": 0.52, "Vzz_axis": "at right angles to c (towards a neighbouring Fe)", "isotope": "177Hf", "quadrupole_coupling_size_MHz": 494, "highest_NQR_line_MHz": 103}, "Fe1": {"Vzz_1e21_V_per_m2": 11.3, "asymmetry": 0.16}, "Fe2": {"Vzz_1e21_V_per_m2": 1.25, "asymmetry": 0.17}, "Sn": {"Vzz_1e21_V_per_m2": 9.12, "asymmetry": 0.32}}}, "structure": {"cell": {"a": 7.305, "c": 3.448}, "sites": [["Hf", "3f", 0.3882, 0, 0], ["Fe", "1a", 0, 0, 0], ["Fe", "2d", "1/3", "2/3", 0.5], ["Sn", "3g", 0.727, 0, 0.5]], "relaxed_in": "r²SCAN", "starting_structure": "a guess, made by putting other elements into another crystal's structure, and relaxing or resizing it with learned potentials"}, "ground_state": {"method": "r²SCAN", "program": "dft", "energy_above_hull_meV_per_atom": 80, "magnetic_order": "antiferromagnetic"}, "notes_on_the_results": {"notes": ["At Fe1, Fe2 and Sn, a coarser mesh of k-points may change the gradient by up to a quarter, or by 0.04 × 10²¹ V/m² where it is small.", "The gradients are those of the magnetic state, whose order, uneven filling of the orbitals or slight distortion can give a site a gradient or an asymmetry that the structure's symmetry forbids. Where it makes a site's atoms differ, the largest is given. Vzz runs from +4.12 to +6.06 at Hf. An NQR line leaves out the hyperfine field of that order, which would split it.", "The remaining notes are on the crystal's structure and ground state.", "Another structure of this formula, one built by analogy with a form of HfFeSi, in space group Pnma, lies 23 meV per atom below the crystal.", "In its magnetic order, a distortion strains the crystal by up to 0.7% and shifts atoms by up to 0.05 Å, which is averaged out in the structure that is given."]}, "run_times": {"this_property": ["r²SCAN single point with electric field gradients, 2 runs (18 atoms, spin-polarised): 1.7 min (270 k-points) and 3.5 min (600 k-points) on 16 vCPUs (AMD EPYC)."]}}